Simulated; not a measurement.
{"formula": "LiBaAs", "space_group": "P-6m2", "property": "point defect", "of": {"defect": "Eu on Li's site"}, "method": {"name": "r²SCAN+rVV10 supercell at one k-point, searched from several starting structures in PBEsol, corrected for its size, and set against HSE06's band edges", "program": "VASP 6.6.1, with our DFT code for the band edges and the permittivity, and pydefect 0.10.1 for the correction", "known_error": "Levels of a 4f shell weren't checked against measurement, but in r²SCAN Eu's lay 1.1 and 2.9 eV nearer the valence band, in two crystals, than an empirical model of spectra puts them; formation energies were 0.5 eV off for Schottky and Frenkel pairs, nearly all in halides, and a like calculation of neutral oxygen vacancies was 0.8 eV off."}, "notes": ["Charges from +2 to 0 were calculated, in a supercell of 48 atoms whose images lie 11.9 Å apart. There, at one mean-value k-point, away from Γ, VASP relaxed ten defect structures with PBEsol, and then, with r²SCAN+rVV10, the best at each charge that the defect held. A relaxation stops, often at its first step in the second functional, once it is predicted to gain under 4 meV more in the first or 8 meV in the second, and that gain is counted. One that runs out of steps may have up to 50 meV left. The size correction (after Kumagai and Oba) uses a static permittivity of 14 to 31 by axis.", "Where Eu has a partly filled d or f shell, its levels are less sure, since r²SCAN misplaces such a shell. Spin–orbit coupling is left out, though it is strong in the f shell of Eu. No run was made at a negative charge, since the search stops where PBEsol shows no level of the defect's own for more electrons, so such a state isn't ruled out.", "Each charge's spin was set by Hund's rule. Only the nearest neighbours are listed, so longer bonds may be left out.", "The remaining notes are on the crystal's structure and ground state.", "A real form can lie above another if it is made at high pressure or temperature. DFT can also misrank two forms, as r²SCAN puts rutile above anatase, and hcp Co above bcc."], "caution": "Some of these results are doubtful; see the notes after them.", "values": {"host_band_gap_eV": 1.22, "stable_charges": [1, 0], "further_charges_may_be_stable": true, "transition_levels": [{"charges": "+1/0", "above_valence_band_eV": 0.68, "below_conduction_band_eV": 0.54}], "formation_energy_with_fermi_level_at_valence_band_top_eV": {"+2": 0.6, "+1": 0.42, "0": 1.11}, "formation_energy_with_fermi_level_in_mid_gap_eV": 1.04, "growth_for_these_energies": {"favours_the_defect": "most", "chemical_potentials_from_elements_at_0_K_eV": {"Eu": -0.33, "Li": -0.08}, "in_equilibrium_with": ["solid Li₄BaAs₂ from OQMD", "solid Ba₅As₃ from the Materials Project", "solid LiEuAs from the Materials Project"]}, "unpaired_electrons": {"+1": 7, "0": 8}, "capture_of_a_carrier": {"charge_before": 0, "captures": "hole", "zero_phonon_line_eV": 0.68, "relaxation_energy_eV": 0.5, "mean_phonon_energy_meV": 13, "huang_rhys_factor": 39.6, "classical_barrier_to_nonradiative_capture_eV": 0.02, "emission_peak_if_radiative_eV": null, "emission_width_at_300_K_eV": null}}, "structure": {"cell": {"a": 4.506, "c": 4.571}, "sites": [["Li", "1a", 0, 0, 0], ["Ba", "1d", "1/3", "2/3", 0.5], ["As", "1e", "2/3", "1/3", 0]], "relaxed_in": "r²SCAN+rVV10", "starting_structure": "a calculated one from the Materials Project"}, "ground_state": {"method": "r²SCAN+rVV10", "program": "our DFT code", "energy_above_hull_meV_per_atom": 44, "magnetic_order": "none"}, "notes_on_the_results": {"notes": ["Aligned by the mean electrostatic potential, HSE06's valence-band top lies 0.24 eV below r²SCAN+rVV10's, and its conduction-band bottom 0.09 eV above r²SCAN+rVV10's, whose gap is 0.89 eV with the supercell's settings. Unless it is said below, a deep level stays put while those edges move, so its depth changes by that edge's shift.", "At a charge of +1, with seven unpaired electrons and 98% of the atoms' spin on one Eu, it has 3 As at 2.86 Å and 3 Ba at 3.27 Å, where Li had 3 As at 2.60 Å and 3 Ba at 3.46 Å, and lies 0.8 Å off the site. At a charge of 0, with eight unpaired electrons and 96% of the atoms' spin on one Eu, it has 3 As at 2.84 Å, where Li had 3 As at 2.60 Å.", "At a charge of 0 the defect can capture a hole from the valence-band top, which frees 0.68 eV. The atoms then move, by 11.0 amu^½ Å in mass-weighted distance, and give 0.50 eV to phonons, so the emission peaks at 0.19 eV. Of that relaxation, 0.14 eV is the correction for the cell's size, mostly for the ions' polarisation beyond it. The motion and its forces are only those within the cell. By the forces that set off that motion, the phonons' mean energy is 13 meV, and so the Huang–Rhys factor is 40. That makes the band 0.19 eV wide at half its height in the cold, and 0.38 eV at 300 K. The two states' parabolas cross 0.02 eV up, which is the classical barrier to capture without light. Any error in HSE06's gap passes into these energies. Stiff modes rule the phonons' mean energy, so the Huang–Rhys factor is a lower bound. This isn't the light of a transition within Eu's own d or f shells, which wasn't calculated. By these energies so much of what the capture frees goes to phonons that it would hardly give light, so its peak and width are only for information. In our tests in GaN, this method's emission peaks were 0.15 to 0.9 eV too low.", "The remaining notes are on the crystal's structure and ground state.", "The crystal lies 44 meV per atom above another structure of this formula, one built by analogy with a form of LiBaP, in space group P6_3/mmc.", "At its size, the gap in r²SCAN+rVV10 is typically 20 to 40% too narrow, by our tests, and can be under half the real one."]}, "run_times": {"this_property": ["Our DFT code, r²SCAN single point, 2 runs (3 atoms): 7 s (5×5×5 k-mesh) and 7 s (8×8×8 k-mesh) on 4 vCPUs (AMD EPYC).", "Our DFT code, r²SCAN single point with band energies, 2 runs (3 atoms, 7×7×7 k-mesh): 7 s (bands at 3 k-points) and 11 s (bands at 133 k-points) on 4 vCPUs (AMD EPYC).", "Our DFT code, HSE06 single point with band energies (3 atoms, 6×6×6 k-mesh, bands at 1 k-point): 21 s on 16 vCPUs (AMD EPYC).", "Our DFT code, r²SCAN single point with band energies (3 atoms, 7×7×7 k-mesh, bands at 4 k-points): 8 s on 4 vCPUs (Intel Xeon).", "Our DFT code, r²SCAN DFPT Γ-point phonons, permittivity and Born charges with their ground state (3 atoms, 7×7×7 k-mesh, further k-points of its own for the field's response): 59 s on 4 vCPUs (Intel Xeon).", "pydefect, finite-size charge corrections, 10 runs: 2 s each on 4 vCPUs (AMD EPYC), summing to 20 s.", "Its runs, timed or not, include those on the perfect crystal, and any on an element, but not those behind its hull of competing phases."]}}